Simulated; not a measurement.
{"formula": "ScCrPoO6", "space_group": "P-31c", "property": "refractive index and optical absorption", "method": {"name": "r²SCAN by independent particles, moved to HSE06's gap, without excitons, local fields, phonons or spin–orbit coupling", "program": "dft", "known_error": "We have no test on magnets, and in our tests on 54 other crystals with direct gaps over 1.2 eV, it missed the refractive index measured below the gap by 3% on average."}, "notes": ["HSE06 can hold up moments and open a false gap in a compound that is really a metal, as many with one d electron or a mixed valence are.", "The onsets share the error of HSE06's gap. In our tests on 44 magnetic insulators of 3d metals, HSE06 missed the measured gap, mostly an edge of absorption, by 0.7 eV on average, and was usually too wide.", "The remaining notes are on the crystal's structure and ground state.", "Nearly all the compounds of Po from which the hull is built are copies of like elements' compounds, so a missing competing phase is likelier than usual.", "Without spin–orbit coupling, the gap in r²SCAN of a compound of Pb, Bi or Po can be far wider than the real one, as it is in PbTe and Bi₂Te₃.", "r²SCAN can choose the wrong magnetic order, or give one to a crystal that really has none."], "caution": "Some of these results are doubtful; see the notes after them.", "structure": {"cell": {"a": 5.203, "c": 9.029}, "sites": [["Sc", "2b", 0, 0, 0], ["Cr", "2c", "1/3", "2/3", 0.25], ["Po", "2d", "2/3", "1/3", 0.25], ["O", "12i", -0.0236, 0.3319, 0.6313]], "relaxed_in": "r²SCAN", "starting_structure": "a guess, made by putting other elements into another crystal's structure, with its cell estimated from like compounds, by learned potentials and a fit to DFT's volumes"}, "values": {"refractive_index_at_long_wavelengths": 2.72, "electronic_permittivity": 7.42, "refractive_index_at_589_nm": 3.88, "refractive_index_at_589_nm_by_polarisation": {"across c": 4.46, "along c": 2.43}, "birefringence_at_long_wavelengths": 0.742, "birefringence_at_589_nm": 2.463, "abbe_number": null, "onset_of_direct_absorption_at_1_per_μm_eV": 1.7, "onset_above_band_gap_eV": 0.04, "onset_of_direct_absorption_at_10_per_μm_eV": 1.96, "direct_absorption_at_589_nm_per_μm": 29, "efficiency_of_an_ideal_solar_cell_0.5_μm_thick_by_direct_absorption_percent": 28.0}, "ground_state": {"method": "r²SCAN", "program": "dft", "energy_above_hull_meV_per_atom": 150, "magnetic_order": "antiferromagnetic"}, "notes_on_the_results": {"notes": ["Every transition is moved up by 1.17 eV, which makes the least direct gap 1.69 eV, as in HSE06. The band gap in HSE06 is 1.66 eV, and without phonons nothing is absorbed between the two.", "The transition across r²SCAN's least direct gap is forbidden or nearly so: its Kane energy 2|p|²/m is under 0.01 eV. No transition at that point up to 3.0 eV higher has a mean Kane energy of 1 eV.", "Some polarisation reaches 1 per μm at 1.69 eV, and at 1.84 eV all of them do, a spread of 0.14 eV. By axis, it is first reached at 1.69 eV across c and 1.82 eV along c.", "Up to 9 eV, the mean ε₂, smoothed by 0.1 eV, has peaks of 15 at 2.3 eV, 3.8 at 4.9 eV, 3.9 at 5.8 eV and 8.0 at 7.5 eV.", "Light of 589 nm lies above the direct gap, so the index there is the real part of a complex one, which we haven't tested and which can change fast with the wavelength. The mean index doesn't rise from 656 nm to 486, where it is 3.72 and 1.46, so it has no Abbe number.", "Sunlight (AM1.5G) offers 23.7 mA/cm² above the band gap of 1.66 eV, of which a film 500 nm thick on a mirror, with no reflection at its front, absorbs 22.4. With only the radiative loss of a perfect absorber with that gap, a film's efficiency would be 28.0%. That is as uncertain as the absorption near the edge.", "The shift exceeds the gap that it corrects, so the strength of the absorption near the edge is uncertain. Where that absorption is strong, the index is uncertain too, even at long wavelengths. In a magnet one shift for all transitions is crude, and those within an ion's own shell, which colour many such crystals, are missing. Its magnetic order, with its orbitals, has less symmetry than the given structure, and so adds to any difference between polarisations. Domains, or warmth, would average that part out. If p, d or f levels of Po form a band edge, spin–orbit coupling mixes them, which can brighten a weak or forbidden transition, though not one that parity forbids, and can shrink the spread between polarisations.", "The order of its spins splits polarisations that the given structure makes alike, so the spread of the onsets is unsure, and the birefringence may owe something to that order.", "The remaining notes are on the crystal's structure and ground state.", "A non-collinear magnetic order, of which none was calculated, is likely to be lower.", "In its magnetic order, a distortion shifts atoms by up to 0.01 Å, which is averaged out in the structure that is given.", "The ground state's band edges weren't searched for again with spin–orbit coupling, so its gap with that may be too wide."]}, "run_times": {"this_property": ["HSE06 single point with band energies (36 atoms, 16 k-points, bands at 7 k-points, spin-polarised): 2.1 min on 16 vCPUs (AMD EPYC).", "r²SCAN single point with independent-particle optics, 2 runs (36 atoms, 90 k-points, spin-polarised): 61 s (1 k-point for the optics, 85 empty bands) and 33 min (137 empty bands, k·p interpolation between the k-points) on 16 vCPUs (Intel Xeon).", "Together these used 9.5 vCPU-hours."]}}